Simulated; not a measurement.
{"fragment": "CNH2", "formula": "CH2N", "face": "C49-TiSi₂(021)", "about": "Part of a network of reactions for the thermal atomic layer deposition of TiSi2 on itself. The slab was cut from the crystal at rev-vdW-DF2's lattice (a = 3.537, b = 13.585, c = 3.572 Å), and is 8.6 Å thick, with its lowest 56% of atoms held and Si outermost. In rev-vdW-DF2 it had the lowest surface energy, by only 0.1%, of 34 endings of 9 low-index faces that aren't polar, each in its smallest cell, at chemical potentials midway between those of the film's equilibria with its two neighbouring solids. In rev-vdW-DF2's tests of this slab with Cl, CO and an adatom, a finer k-mesh than the energies' moved an energy of adsorption by up to 0.010 eV (0.7%), a wider cell (where the site was the same) by 0.01 eV (0.8%), and more held layers by 0.04 eV (3.3%), where the percentages are of those energies' mean size. By rev-vdW-DF2's static energies this ending would take up more Si even at the film's Si-poor limit, so a lone fragment here binds to a face that would probably be partly covered. The solid TiSi2 of a cycle's reactions is the usual form, against which this one's static energy is -0.015 eV an atom in rev-vdW-DF2. The film is taken to be this form of the crystal, though it may grow in another, or be amorphous.", "method": "Plane-wave PAW DFT. rev-vdW-DF2 made the structures and vibrations, from starts that learned potentials proposed, and r²SCAN+rVV10, optB88-vdW and RPBE are single points on those structures. optB88-vdW is close kin to rev-vdW-DF2, so their agreement shows little, and RPBE has no dispersion, so it binds large fragments too weakly. A star marks what is adsorbed. Each fragment is alone in its cell on a clean face, where a film that grows is crowded and rough. Energies are electronic, with no zero-point energy unless they say so. The slab is Ti30Si60, with its lowest 50 atoms held, in a cell of 1.36 nm² by 25 Å, with a dipole correction. Its k-mesh is 2×2 shifted for structures and 3×3 for energies, which are extrapolated from a Gaussian smearing of 0.2 eV. Each energy had a search for lower electronic states. rev-vdW-DF2's also tested for a magnet, and the other methods have spin only where it found one. Free molecules and solids were relaxed in rev-vdW-DF2 too, in cells and meshes of their own, and each method has one cutoff for them and the slab. Atoms count as bonded within 1.22 times the sum of their covalent radii plus 0.1 Å, and hollows of different stacking aren't told apart. Wavenumbers are with the slab held still, so by the reduced mass the stretch of a bond to one of its atoms is too low, by up to about half where that atom is much the lighter.", "search": "The learned potential PET-MAD relaxed 40 starts, which were made by docking it at random sites. It then tried 16 changes to the lowest. Another learned potential relaxed 96 more starts. DFT relaxed 5 of the proposed structures.", "known_errors": ["Against 9 binding energies of H, O and small molecules on Ru, Rh and Ir, derived from measurements, the mean absolute error was 0.33 eV (29% of the mean size) in rev-vdW-DF2, 0.49 (43%) in r²SCAN+rVV10, 0.33 (29%) in optB88-vdW and 0.29 (25%) in RPBE. In rev-vdW-DF2, all of them were too strong. RPBE's error is mostly that of NH₃ and two alkanes, which it binds too weakly or not at all. In rev-vdW-DF2, 7 differences between them of over 0.2 eV (0.61 on average) were 25% off, and 100% had the right sign. So rev-vdW-DF2 missed our pass mark (0.2 eV and 25%, with differences under 50% off and 85% right in sign). Trends between faces are barely tested. No measured case had a halogen, a precursor or a large ligand, or was on Mo or a compound.", "A random 75 early fragments were searched again, about three times as hard and from another seed. In rev-vdW-DF2 that found a state over 0.1 eV lower (3% of a mean formation energy) in 6 of them, by at most 0.8 eV. The larger ones among them had had about 50 to 65 starts on PET-MAD, where later ones have 112."], "formation_energy_eV": {"reaction": "CH4(g) + NH3(g) → CNH2* + 2.5 H2(g)", "rev-vdW-DF2": 1.44, "r²SCAN+rVV10": 1.59, "optB88-vdW": 1.46, "RPBE": 2.18, "range": "0.74 eV, 44% of their mean size (0.15 eV without RPBE)", "signs": "agree"}, "in_rev-vdW-DF2": {"bonded": "C to 2 Si and 2 Ti; N to 1 Si", "bonds_to_the_slab_Å": {"C1–Si(s)": [1.83, 1.94], "C1–Ti(s)": [2.28, 2.28], "N2–Si(s)": [1.99]}, "own_bonds_Å": {"C1–N2": 1.5, "N2–H3": 1.03, "N2–H4": 1.03}, "bader_charge_e": -1.84, "bader_charges_e": {"C1": -1.48, "N2": -1.14, "H3": 0.39, "H4": 0.39}, "work_function_eV": {"clean": 4.95, "with_it": 4.34}, "d_band_centre_of_the_bonded_atoms_when_clean_eV": 1.01, "largest_move_of_a_slab_atom_Å": 0.15, "wavenumbers_cm-1": "144 277 319 320 631 651 876 978 1069 1534 3288 3391", "poses_and_their_eV_above_it_on_the_structures_mesh": [["C to 2 Si and 2 Ti; N to 1 Si", 0.0], ["C to 2 Si and 2 Ti; N to 1 Si", 0.12], ["C to 1 Si and 2 Ti; N to 1 Ti", 0.16], ["C to 2 Si and 2 Ti", 0.17], ["C to 2 Si and 2 Ti", 0.28]], "structure_Å": "C1 0.00 0.00 0.22; N2 -0.41 -0.48 1.59; H3 0.34 -0.91 2.13; H4 -0.94 0.20 2.14; Ti(s) 1.13 -1.33 -1.24; Ti(s) -1.48 0.93 -1.24; Si(s) 1.16 1.34 -0.24; Si(s) -1.27 -1.46 0.09"}, "run_times": ["a search for a fragment's poses with the learned potential PET-MAD (94 atoms): 243 s on 16 vCPUs (Intel Xeon).", "relaxations with a learned potential, and not DFT (94 atoms): 16 s on one shared H100.", "rev-vdW-DF2 relaxation of a slab, 6 runs (90 to 94 atoms): 52 to 160 s each on 16 vCPUs (AMD EPYC, Intel Xeon).", "rev-vdW-DF2 single point on a slab, with a search for lower electronic states, 3 runs (90 to 94 atoms): 31 to 298 s each on 16 vCPUs (AMD EPYC, Intel Xeon).", "r²SCAN+rVV10 single point on a slab, with a search for lower electronic states, 2 runs (90 to 94 atoms): 119 to 223 s each on 16 vCPUs (AMD EPYC).", "optB88-vdW single point on a slab, with a search for lower electronic states, 2 runs (90 to 94 atoms): 33 to 59 s each on 16 vCPUs (AMD EPYC).", "RPBE single point on a slab, with a search for lower electronic states, 2 runs (90 to 94 atoms): 44 to 88 s each on 16 vCPUs (AMD EPYC, Intel Xeon).", "rev-vdW-DF2 force constants of an adsorbate by finite differences in the DFT code (94 atoms): 543 s on 16 vCPUs (Intel Xeon)."]}